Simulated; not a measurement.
{"formula": "Hf3O3N2", "space_group": "Cmcm", "property": "point defect", "of": {"defect": "interstitial H"}, "method": {"name": "HSE06 supercell at one k-point, with the atoms held where r²SCAN left them after a search in PBEsol, and corrected for its size", "program": "VASP 6.6.1, with our DFT code for the band gap and the permittivities, and pydefect 0.10.1 for the correction", "known_error": "Hydrogen's levels were 0.09 eV from measured ones on average in eight semiconductors, though in wide gaps it came out deep where a shallow state is also seen."}, "notes": ["Charges from +1 to −3 were calculated, in a supercell of 80 atoms whose images lie 10.5 Å apart. There, at one mean-value k-point, away from Γ, VASP relaxed 19 defect structures with PBEsol, and then, with r²SCAN, the best at each charge that the defect held. A relaxation stops, often at its first step in the second functional, once it is predicted to gain under 4 meV more in the first or 8 meV in the second, and that gain is counted. One that runs out of steps may have up to 50 meV left. The size correction (after Kumagai and Oba) uses a static permittivity of 12 to 22 by axis.", "VASP then ran HSE06 on six of the defect's structures and on the perfect cell, with the atoms held. Those are the states that were stable in r²SCAN or might become so, and the hybrid hasn't tested any other charge. The valence-band top is the perfect cell's highest level, moved by r²SCAN's step from its k-point to the true top, and the gap of 4.6 eV is HSE06's by our DFT code. These values leave out spin–orbit coupling, which hardly changes the ground state's gap.", "The study in r²SCAN has these doubts. A charge more negative than −1 would be unusual for this defect, and isn't counted. Its last electrons may be trapped on the host's atoms beside it. Whether a charge more negative than −1 is stable isn't known, since that turns on an energy that this method can't give. The hybrid ran only on its structures, so a level beside a charge of −2 isn't settled here either.", "Only its likeliest places were calculated, so a lower one may have been missed. Only the nearest neighbours are listed, so longer bonds may be left out.", "The remaining notes are on the crystal's structure and ground state.", "The gap in r²SCAN is typically 20 to 30% too narrow, by our tests."], "caution": "Some of these results are doubtful; see the notes after them.", "values": {"host_band_gap_eV": 4.58, "stable_charges": [1, -1], "further_charges_may_be_stable": true, "transition_levels": [{"charges": "+1/-1", "above_valence_band_eV": 2.93, "below_conduction_band_eV": 1.65}]}, "structure": {"cell": {"a": 4.031, "b": 10.51, "c": 10.535}, "sites": [["Hf", "4c", 0, 0.1918, 0.25], ["Hf", "8f", 0, 0.1438, 0.5571], ["O", "4c", 0, 0.7519, 0.25], ["O", "8f", 0, 0.0436, 0.116], ["N", "8f", 0, 0.3008, 0.0789]], "relaxed_in": "r²SCAN", "starting_structure": "a calculated one from the Materials Project"}, "ground_state": {"method": "r²SCAN", "program": "our DFT code", "energy_above_hull_meV_per_atom": 25, "magnetic_order": "none"}, "notes_on_the_results": {"notes": ["As the Fermi level rises through the gap, the defect's charge seems to go from +1 to −1, then −2, then −3. (+1/−1) lies 2.93 eV above the valence-band top and 1.65 eV below the conduction-band bottom. It takes more than one electron at once (negative U), and there the charge 0 lies 1.44 eV higher. (−1/−2) isn't settled, and came out 4.31 eV above the valence-band top and 0.27 eV below the conduction-band bottom. (−2/−3) isn't settled, and came out 4.47 eV above the valence-band top and 0.11 eV below the conduction-band bottom.", "Counting from the valence-band top, the study from r²SCAN's energies, in the same gap, has (+1/−1) at 2.78 eV; (−1/−2) at 4.23 eV; (−2/−3) at 4.38 eV. Not all of that study's levels are settled.", "At a charge of +1, it has 1 N at 1.05 Å. At a charge of −1, it has 2 Hf at 2.06 Å and 1 O at 2.23 Å. At a charge of −2, with one unpaired electron and 79% of the atoms' spin on four Hf, it has 2 Hf at 1.95 Å and 1 O at 2.34 Å, and one O atom has moved 0.7 Å away from it. At a charge of −3, it has 2 Hf at 1.88 Å, and one O atom has moved 0.8 Å away from it.", "That near the conduction-band bottom, and at so high a charge, (−1/−2) and (−2/−3) may not lie in the gap at all, given the error of the correction for the cell's size.", "HSE06 often makes so wide a gap too narrow, by a few tenths of an eV or, in the widest, by over 2 eV, so levels may lie further from one edge or both than is given, and one just inside the true gap may be missed.", "The remaining notes are on the crystal's structure and ground state.", "The crystal lies 25 meV per atom above another structure of this formula, one from our own calculations in space group Cmc2_1."]}, "run_times": {"this_property": ["Our DFT code, r²SCAN single point (16 atoms, 48 k-points): 7 s on 4 vCPUs (Intel Xeon).", "Our DFT code, HSE06 single point with band energies (16 atoms, 24 k-points, bands at 3 k-points): 56 s on 16 vCPUs (Intel Xeon).", "Our DFT code, r²SCAN single point with band energies (16 atoms, 96 k-points, bands at 4 k-points): 12 s on 4 vCPUs (Intel Xeon 6975P-C).", "Our DFT code, r²SCAN DFPT Γ-point phonons, permittivity and Born charges with their ground state (16 atoms, 48 k-points, further k-points of its own for the field's response): 60 s on 16 vCPUs (AMD EPYC).", "pydefect, finite-size charge corrections, 30 runs: 1 to 3 s each on 4 vCPUs, summing to 58 s.", "Its runs, timed or not, include those on the perfect crystal, and the semilocal search for the defect's structures."]}}